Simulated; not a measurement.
{"formula": "NaLi2CrF6", "space_group": "R3", "property": "refractive index and optical absorption", "method": {"name": "r²SCAN+U by independent particles, moved to HSE06's gap, without excitons, local fields, phonons or spin–orbit coupling", "program": "dft", "known_error": "We have no test on magnets, and in our tests on 54 other crystals with direct gaps over 1.2 eV, it missed the refractive index measured below the gap by 3% on average."}, "notes": ["In a magnet one shift for all transitions is crude, and those within an ion's own shell, which colour many such crystals, are missing.", "The onsets share the error of HSE06's gap. In our tests on 44 magnetic insulators of 3d metals, HSE06 missed the measured gap, mostly an edge of absorption, by 0.7 eV on average, and was usually too wide.", "Coordinates of k are in the reciprocal axes of the conventional cell.", "The remaining notes are on the crystal's structure and ground state.", "In our tests on five chlorides and bromides, the gap in r²SCAN with a U was up to 1.5 eV too narrow. We have tested no fluoride, whose gap may be several eV too narrow.", "r²SCAN+U can choose the wrong magnetic order, or give one to a crystal that really has none."], "caution": "The crystal's structure or ground state is in some doubt; see the notes after the results.", "structure": {"cell": {"a": 5.131, "c": 14.176}, "sites": [["Na", "3a", 0, 0, 0], ["Li", "3a", 0, 0, 0.2052], ["Li", "3a", 0, 0, 0.7184], ["Cr", "3a", 0, 0, 0.5115], ["F", "9b", 0.0149, 0.3449, 0.107], ["F", "9b", 0.058, 0.6972, 0.2615]], "relaxed_in": "r²SCAN+U (U = 1 eV on Cr)", "starting_structure": "a calculated one from the Alexandria database"}, "values": {"refractive_index_at_long_wavelengths": 1.44, "electronic_permittivity": 2.08, "refractive_index_at_589_nm": 1.45, "birefringence_at_long_wavelengths": 0.002, "birefringence_at_589_nm": 0.002, "abbe_number": 78, "onset_of_direct_absorption_at_1_per_μm_eV": 6.1, "onset_above_band_gap_eV": 0.08, "onset_of_direct_absorption_at_10_per_μm_eV": 8.53, "direct_absorption_at_589_nm_per_μm": 0, "efficiency_of_an_ideal_solar_cell_0.5_μm_thick_by_direct_absorption_percent": 0.0}, "ground_state": {"method": "r²SCAN+U", "program": "dft", "energy_above_hull_meV_per_atom": 23, "magnetic_order": "ferromagnetic", "kind_of_order_is_decided_in_this_method": false}, "notes_on_the_results": {"notes": ["Every transition is moved up by 1.77 eV, which makes the least direct gap 6.02 eV, as in HSE06. That is also its band gap.", "The transition across r²SCAN+U's least direct gap, at the zone-boundary point k = (0, 0.5, 1), is forbidden or nearly so: its Kane energy 2|p|²/m is under 0.01 eV. No transition at that point up to 3.0 eV higher has a mean Kane energy of 1 eV.", "Up to 13 eV, the mean ε₂, smoothed by 0.1 eV, has peaks of 1.8 at 9.4 eV, 2.7 at 9.9 eV and 1.4 at 11.4 eV.", "The remaining notes are on the crystal's structure and ground state.", "The magnetic order is undecided, since the lowest states are too close to rank with confidence."]}, "run_times": {"this_property": ["HSE06 single point with band energies (10 atoms, 4×4×4 k-mesh, bands at 2 k-points, spin-polarised): 61 s on 16 vCPUs (Intel Xeon).", "r²SCAN+U single point with independent-particle optics (10 atoms, 8×8×8 k-mesh, 69 bands, k·p interpolation between the k-points, spin-polarised): 17 s on 16 vCPUs (AMD EPYC).", "r²SCAN+U single point with independent-particle optics (10 atoms, 8×8×8 k-mesh, 1 k-point for the optics, 22 empty bands, spin-polarised): 13 s on 16 vCPUs (AMD EPYC).", "Together these used 24 vCPU-minutes."]}}